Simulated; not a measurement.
{"formula": "TaRhAu", "space_group": "Imm2", "property": "Bader charges", "method": {"name": "r²SCAN, with Bader's analysis of the density", "program": "our DFT code", "known_error": "In our tests on over 100 crystals, our DFT code's and VASP's mean charges of an element differed by 0.01 e in the median, and by about 0.3 e at most, in perchlorates, where our DFT code's match a calculation with all the electrons."}, "notes": ["A Bader charge is not an oxidation state: in a salt it's usually smaller, and in an alloy it also counts how the atoms share the space.", "Our own script averages the atoms' charges, and gives any maximum of the density on a bond between two like atoms of a non-metal or metalloid to those atoms.", "Electrons between the atoms, as in an electride, count as an atom's unless the density has a maximum there.", "The values leave out spin–orbit coupling."], "values": {"mean_charges_e": {"Ta": 1.58, "Rh": -0.72, "Au": -0.86}, "mean_basin_volumes_Å3": {"Ta": 12.9, "Rh": 16.8, "Au": 18.9}}, "structure": {"cell": {"a": 3.147, "b": 3.586, "c": 8.61}, "sites": [["Ta", "2a", 0, 0, 0], ["Rh", "2a", 0, 0, 0.354], ["Au", "2a", 0, 0, 0.676]], "relaxed_in": "r²SCAN", "starting_structure": "a calculated one from the Alexandria database"}, "ground_state": {"method": "r²SCAN", "program": "our DFT code", "energy_above_hull_meV_per_atom": 0, "magnetic_order": "none"}, "run_times": {"this_property": ["Our DFT code, r²SCAN single point with Bader charges (3 atoms, 4,608 k-points): 35 s on 4 vCPUs (AMD EPYC)."]}}